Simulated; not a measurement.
{"formula": "Li3In2(PO4)3", "space_group": "R-3", "property": "infrared spectrum", "method": {"name": "r²SCAN, from the harmonic vibrations at Γ and the Born charges", "program": "dft", "known_error": "In our tests of r²SCAN on 200 measured infrared and Raman lines of 41 crystals, half of the frequencies were within 1.6% and nine in ten within 7%, soft ones worst, but no intensity was compared with a measurement."}, "notes": ["By symmetry, the optical modes are 20Ag + 20Eg, seen in Raman spectra alone; and 19Au + 19Eu, seen in infrared spectra alone.", "Only a few kinds of bond are examined in naming a mode's motion, so it may also stretch others.", "The lines are at their harmonic, transverse frequencies. Stability away from Γ wasn't calculated. Intensities are areas, averaged over directions and for a mole of the formula as it's written. A relative one has the largest as 100, and is null where symmetry forbids the line. Brackets give the direction of the field that is absorbed. Only the main shares of the kinetic energy are given.", "The remaining notes are on the crystal's structure and ground state.", "The gap in r²SCAN is typically 20 to 30% too narrow, by our tests."], "caution": "Some of these results are doubtful; see the notes after them.", "structure": {"cell": {"a": 8.535, "c": 23.322}, "sites": [["Li", "18f", 0.0193, 0.3781, 0.2137], ["In", "6c", 0, 0, 0.1544], ["In", "6c", 0, 0, 0.3539], ["P", "18f", 0.0007, 0.7033, 0.2489], ["O", "18f", 0.0051, 0.7988, 0.3033], ["O", "18f", 0.0652, 0.8388, 0.5878], ["O", "18f", 0.0783, 0.5684, 0.8654], ["O", "18f", 0.0931, 0.5645, 0.563]], "relaxed_in": "r²SCAN", "starting_structure": "a calculated one from the Materials Project"}, "values": {"infrared_active_lines": 38, "strongest_line_cm-1": 1029, "its_intensity_km_per_mol": 1953, "total_intensity_km_per_mol": 13281, "highest_polar_longitudinal_frequency_cm-1": 1282, "lines": [{"frequency_cm-1": 91, "symmetry": "Ag", "relative_intensity": null, "raman_active": true, "kinetic_energy": "In 67%, O 29%"}, {"frequency_cm-1": 99, "symmetry": "Au (∥ c)", "relative_intensity": 0, "raman_active": false, "kinetic_energy": "O 62%, In 28%"}, {"frequency_cm-1": 100, "symmetry": "Eg", "relative_intensity": null, "raman_active": true, "kinetic_energy": "O 59%, In 32%"}, {"frequency_cm-1": 101, "symmetry": "Eu (⊥ c)", "relative_intensity": 0, "raman_active": false, "kinetic_energy": "O 71%, In 23%", "motion": "turns PO₄ groups"}, {"frequency_cm-1": 108, "symmetry": "Eg", "relative_intensity": null, "raman_active": true, "kinetic_energy": "O 55%, In 24%"}, {"frequency_cm-1": 127, "symmetry": "Eg", "relative_intensity": null, "raman_active": true, "kinetic_energy": "In 70%, O 20%"}, {"frequency_cm-1": 130, "symmetry": "Ag", "relative_intensity": null, "raman_active": true, "kinetic_energy": "O 54%, In 33%"}, {"frequency_cm-1": 137, "symmetry": "Eu (⊥ c)", "relative_intensity": 2, "raman_active": false, "kinetic_energy": "O 43%, In 40%"}, {"frequency_cm-1": 147, "symmetry": "Eg", "relative_intensity": null, "raman_active": true, "kinetic_energy": "O 75%"}, {"frequency_cm-1": 153, "symmetry": "Au (∥ c)", "relative_intensity": 9, "raman_active": false, "kinetic_energy": "O 46%, In 31%, P 15%"}, {"frequency_cm-1": 157, "symmetry": "Ag", "relative_intensity": null, "raman_active": true, "kinetic_energy": "In 64%, O 35%"}, {"frequency_cm-1": 166, "symmetry": "Au (∥ c)", "relative_intensity": 4, "raman_active": false, "kinetic_energy": "O 38%, In 38%, Li 17%"}, {"frequency_cm-1": 166, "symmetry": "Eu (⊥ c)", "relative_intensity": 7, "raman_active": false, "kinetic_energy": "O 75%", "motion": "turns PO₄ groups"}, {"frequency_cm-1": 182, "symmetry": "Eg", "relative_intensity": null, "raman_active": true, "kinetic_energy": "O 57%, Li 18%"}, {"frequency_cm-1": 188, "symmetry": "Au (∥ c)", "relative_intensity": 2, "raman_active": false, "kinetic_energy": "O 76%", "motion": "turns PO₄ groups"}, {"frequency_cm-1": 189, "symmetry": "Eu (⊥ c)", "relative_intensity": 10, "raman_active": false, "kinetic_energy": "O 52%, In 30%"}, {"frequency_cm-1": 191, "symmetry": "Ag", "relative_intensity": null, "raman_active": true, "kinetic_energy": "O 69%, P 26%", "motion": "shifts PO₄ groups"}, {"frequency_cm-1": 220, "symmetry": "Ag", "relative_intensity": null, "raman_active": true, "kinetic_energy": "O 73%"}, {"frequency_cm-1": 222, "symmetry": "Eg", "relative_intensity": null, "raman_active": true, "kinetic_energy": "Li 50%, O 34%"}, {"frequency_cm-1": 230, "symmetry": "Eu (⊥ c)", "relative_intensity": 5, "raman_active": false, "kinetic_energy": "O 56%, Li 34%"}, {"frequency_cm-1": 243, "symmetry": "Ag", "relative_intensity": null, "raman_active": true, "kinetic_energy": "Li 55%, O 35%"}, {"frequency_cm-1": 247, "symmetry": "Au (∥ c)", "relative_intensity": 3, "raman_active": false, "kinetic_energy": "O 58%, Li 25%"}, {"frequency_cm-1": 247, "symmetry": "Eu (⊥ c)", "relative_intensity": 2, "raman_active": false, "kinetic_energy": "O 69%, Li 16%", "motion": "turns PO₄ groups"}, {"frequency_cm-1": 248, "symmetry": "Eg", "relative_intensity": null, "raman_active": true, "kinetic_energy": "O 82%", "motion": "turns PO₄ groups"}, {"frequency_cm-1": 259, "symmetry": "Ag", "relative_intensity": null, "raman_active": true, "kinetic_energy": "O 50%, Li 25%, In 16%"}, {"frequency_cm-1": 268, "symmetry": "Au (∥ c)", "relative_intensity": 4, "raman_active": false, "kinetic_energy": "O 61%, In 19%, Li 17%"}, {"frequency_cm-1": 272, "symmetry": "Eu (⊥ c)", "relative_intensity": 6, "raman_active": false, "kinetic_energy": "O 60%, In 17%"}, {"frequency_cm-1": 284, "symmetry": "Ag", "relative_intensity": null, "raman_active": true, "kinetic_energy": "O 83%"}, {"frequency_cm-1": 286, "symmetry": "Au (∥ c)", "relative_intensity": 4, "raman_active": false, "kinetic_energy": "O 61%, In 16%, P 16%"}, {"frequency_cm-1": 289, "symmetry": "Eg", "relative_intensity": null, "raman_active": true, "kinetic_energy": "O 64%, In 20%"}, {"frequency_cm-1": 305, "symmetry": "Eu (⊥ c)", "relative_intensity": 19, "raman_active": false, "kinetic_energy": "O 41%, Li 29%, In 16%"}, {"frequency_cm-1": 313, "symmetry": "Au (∥ c)", "relative_intensity": 26, "raman_active": false, "kinetic_energy": "O 55%, Li 37%"}, {"frequency_cm-1": 318, "symmetry": "Eg", "relative_intensity": null, "raman_active": true, "kinetic_energy": "O 57%, Li 17%, In 17%"}, {"frequency_cm-1": 318, "symmetry": "Ag", "relative_intensity": null, "raman_active": true, "kinetic_energy": "O 56%, Li 28%, P 16%"}, {"frequency_cm-1": 402, "symmetry": "Eu (⊥ c)", "relative_intensity": 10, "raman_active": false, "kinetic_energy": "O 78%, Li 19%", "motion": "bends PO₄ groups"}, {"frequency_cm-1": 405, "symmetry": "Ag", "relative_intensity": null, "raman_active": true, "kinetic_energy": "O 58%, Li 38%"}, {"frequency_cm-1": 406, "symmetry": "Au (∥ c)", "relative_intensity": 0, "raman_active": false, "kinetic_energy": "O 53%, Li 41%"}, {"frequency_cm-1": 415, "symmetry": "Eg", "relative_intensity": null, "raman_active": true, "kinetic_energy": "O 73%, Li 24%", "motion": "bends PO₄ groups"}, {"frequency_cm-1": 434, "symmetry": "Eu (⊥ c)", "relative_intensity": 23, "raman_active": false, "kinetic_energy": "Li 65%, O 31%"}, {"frequency_cm-1": 437, "symmetry": "Eg", "relative_intensity": null, "raman_active": true, "kinetic_energy": "Li 47%, O 47%"}, {"frequency_cm-1": 443, "symmetry": "Au (∥ c)", "relative_intensity": 0, "raman_active": false, "kinetic_energy": "O 66%, Li 28%", "motion": "bends PO₄ groups"}, {"frequency_cm-1": 443, "symmetry": "Ag", "relative_intensity": null, "raman_active": true, "kinetic_energy": "O 50%, Li 46%"}, {"frequency_cm-1": 451, "symmetry": "Eu (⊥ c)", "relative_intensity": 13, "raman_active": false, "kinetic_energy": "O 70%, Li 24%", "motion": "bends PO₄ groups"}, {"frequency_cm-1": 464, "symmetry": "Eg", "relative_intensity": null, "raman_active": true, "kinetic_energy": "O 52%, Li 41%"}, {"frequency_cm-1": 471, "symmetry": "Ag", "relative_intensity": null, "raman_active": true, "kinetic_energy": "O 65%, Li 30%", "motion": "bends PO₄ groups"}, {"frequency_cm-1": 478, "symmetry": "Au (∥ c)", "relative_intensity": 2, "raman_active": false, "kinetic_energy": "O 56%, Li 34%"}, {"frequency_cm-1": 482, "symmetry": "Ag", "relative_intensity": null, "raman_active": true, "kinetic_energy": "O 65%, Li 22%", "motion": "bends PO₄ groups"}, {"frequency_cm-1": 482, "symmetry": "Au (∥ c)", "relative_intensity": 0, "raman_active": false, "kinetic_energy": "O 57%, Li 35%"}, {"frequency_cm-1": 508, "symmetry": "Eu (⊥ c)", "relative_intensity": 19, "raman_active": false, "kinetic_energy": "Li 60%, O 35%"}, {"frequency_cm-1": 524, "symmetry": "Eg", "relative_intensity": null, "raman_active": true, "kinetic_energy": "Li 50%, O 43%"}, {"frequency_cm-1": 552, "symmetry": "Eu (⊥ c)", "relative_intensity": 7, "raman_active": false, "kinetic_energy": "O 60%, P 27%", "motion": "bends PO₄ groups"}, {"frequency_cm-1": 554, "symmetry": "Eg", "relative_intensity": null, "raman_active": true, "kinetic_energy": "O 60%, P 22%, Li 17%", "motion": "bends PO₄ groups"}, {"frequency_cm-1": 569, "symmetry": "Au (∥ c)", "relative_intensity": 7, "raman_active": false, "kinetic_energy": "O 57%, P 26%, Li 17%", "motion": "bends PO₄ groups"}, {"frequency_cm-1": 582, "symmetry": "Ag", "relative_intensity": null, "raman_active": true, "kinetic_energy": "O 60%, P 21%, Li 18%", "motion": "bends PO₄ groups"}, {"frequency_cm-1": 602, "symmetry": "Eu (⊥ c)", "relative_intensity": 35, "raman_active": false, "kinetic_energy": "O 70%, P 25%", "motion": "bends PO₄ groups"}, {"frequency_cm-1": 604, "symmetry": "Eg", "relative_intensity": null, "raman_active": true, "kinetic_energy": "O 71%, P 24%", "motion": "bends PO₄ groups"}, {"frequency_cm-1": 610, "symmetry": "Au (∥ c)", "relative_intensity": 6, "raman_active": false, "kinetic_energy": "O 71%, P 22%", "motion": "bends PO₄ groups"}, {"frequency_cm-1": 610, "symmetry": "Eg", "relative_intensity": null, "raman_active": true, "kinetic_energy": "O 77%, P 20%", "motion": "bends PO₄ groups"}, {"frequency_cm-1": 613, "symmetry": "Au (∥ c)", "relative_intensity": 6, "raman_active": false, "kinetic_energy": "O 66%, P 21%", "motion": "bends PO₄ groups"}, {"frequency_cm-1": 619, "symmetry": "Eu (⊥ c)", "relative_intensity": 1, "raman_active": false, "kinetic_energy": "O 75%, P 20%", "motion": "bends PO₄ groups"}, {"frequency_cm-1": 623, "symmetry": "Ag", "relative_intensity": null, "raman_active": true, "kinetic_energy": "O 78%, P 18%", "motion": "bends PO₄ groups"}, {"frequency_cm-1": 629, "symmetry": "Ag", "relative_intensity": null, "raman_active": true, "kinetic_energy": "O 65%, Li 19%", "motion": "bends PO₄ groups"}, {"frequency_cm-1": 908, "symmetry": "Eg", "relative_intensity": null, "raman_active": true, "kinetic_energy": "O 67%, P 33%", "motion": "stretches P–O antisymmetrically"}, {"frequency_cm-1": 912, "symmetry": "Eu (⊥ c)", "relative_intensity": 47, "raman_active": false, "kinetic_energy": "O 72%, P 28%", "motion": "stretches P–O"}, {"frequency_cm-1": 924, "symmetry": "Ag", "relative_intensity": null, "raman_active": true, "kinetic_energy": "O 69%, P 31%", "motion": "stretches P–O antisymmetrically"}, {"frequency_cm-1": 935, "symmetry": "Au (∥ c)", "relative_intensity": 56, "raman_active": false, "kinetic_energy": "O 81%, P 19%", "motion": "stretches P–O"}, {"frequency_cm-1": 985, "symmetry": "Eg", "relative_intensity": null, "raman_active": true, "kinetic_energy": "O 86%", "motion": "stretches P–O"}, {"frequency_cm-1": 987, "symmetry": "Eu (⊥ c)", "relative_intensity": 86, "raman_active": false, "kinetic_energy": "O 79%, P 20%", "motion": "stretches P–O"}, {"frequency_cm-1": 1002, "symmetry": "Ag", "relative_intensity": null, "raman_active": true, "kinetic_energy": "O 85%, P 15%", "motion": "stretches P–O"}, {"frequency_cm-1": 1023, "symmetry": "Au (∥ c)", "relative_intensity": 38, "raman_active": false, "kinetic_energy": "O 74%, P 26%", "motion": "stretches P–O"}, {"frequency_cm-1": 1029, "symmetry": "Eu (⊥ c)", "relative_intensity": 100, "raman_active": false, "kinetic_energy": "O 60%, P 40%", "motion": "stretches P–O antisymmetrically"}, {"frequency_cm-1": 1030, "symmetry": "Eg", "relative_intensity": null, "raman_active": true, "kinetic_energy": "O 59%, P 41%", "motion": "stretches P–O antisymmetrically"}, {"frequency_cm-1": 1083, "symmetry": "Ag", "relative_intensity": null, "raman_active": true, "kinetic_energy": "O 60%, P 40%", "motion": "stretches P–O antisymmetrically"}, {"frequency_cm-1": 1090, "symmetry": "Au (∥ c)", "relative_intensity": 6, "raman_active": false, "kinetic_energy": "O 62%, P 37%", "motion": "stretches P–O antisymmetrically"}, {"frequency_cm-1": 1158, "symmetry": "Eu (⊥ c)", "relative_intensity": 62, "raman_active": false, "kinetic_energy": "O 65%, P 35%", "motion": "stretches P–O antisymmetrically"}, {"frequency_cm-1": 1168, "symmetry": "Eg", "relative_intensity": null, "raman_active": true, "kinetic_energy": "O 63%, P 37%", "motion": "stretches P–O antisymmetrically"}, {"frequency_cm-1": 1232, "symmetry": "Ag", "relative_intensity": null, "raman_active": true, "kinetic_energy": "O 62%, P 37%", "motion": "stretches P–O antisymmetrically"}, {"frequency_cm-1": 1238, "symmetry": "Au (∥ c)", "relative_intensity": 51, "raman_active": false, "kinetic_energy": "O 64%, P 36%", "motion": "stretches P–O antisymmetrically"}]}, "ground_state": {"method": "r²SCAN", "program": "dft", "energy_above_hull_meV_per_atom": 8, "magnetic_order": "none"}, "notes_on_the_results": {"notes": ["The second strongest line, at 987 cm⁻¹, is 86% as strong as the strongest, so a small error could make them change places.", "The Born charges, as means over directions and each element's atoms, are 1.05 for Li, 3.47 for In, 3.49 for P and −1.71 for O. A line's dipole needn't follow from the mean Born charges, since their principal values run from −2.87 to −1.00 for O."]}, "run_times": {"this_property": ["r²SCAN DFPT Γ-point phonons, permittivity and Born charges with their ground state (40 atoms, 25 k-points, further k-points of its own for the field's response): 90 s on 16 vCPUs (Intel Xeon)."]}}